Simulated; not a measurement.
{"formula": "YTi2Co3", "space_group": "P4/mmm", "property": "plasma frequency and Fermi velocity", "method": {"name": "r²SCAN", "program": "The DFT code and BoltzTraP2 26.3.1", "known_error": "In our tests on 28 metals, its plasma frequencies missed the measured ones by 13% in the median and were mostly too high, most of all in the magnets Fe and FeSn, at 1.7 and 2.6 times the measured."}, "notes": ["BoltzTraP2 interpolated the bands from 528 irreducible k-points. The sums over the Fermi surface are at 300 K, without spin–orbit coupling. The plasma frequency is Drude's, unscreened. All electrons are taken to have one mean free path λ, which isn't calculated. Correlations that make electrons heavier are left out.", "These are the figures of the magnetic order that is given, and can change much with that order.", "The remaining notes are on the crystal's structure and ground state.", "r²SCAN puts the magnetic metals Cr, Fe and Co too low in energy beside many of their compounds, so one that has been made can seem unstable, most of all where that element is among its competing phases.", "r²SCAN can give a metal moments that are too large, or that the real one lacks, and can choose the wrong order."], "structure": {"cell": {"a": 3.079, "c": 9.555}, "sites": [["Y", "1a", 0, 0, 0], ["Ti", "2g", 0, 0, 0.3435], ["Co", "1d", 0.5, 0.5, 0.5], ["Co", "2h", 0.5, 0.5, 0.2073]], "relaxed_in": "r²SCAN", "starting_structure": "a calculated one from the Alexandria database"}, "values": {"plasma_frequency_eV": 3.49, "rms_fermi_velocity_1e5_m_per_s": 4.49, "resistivity_times_mean_free_path_1e-16_ohm_m2": 19.0, "lowest_plasma_frequency_eV": 2.28, "highest_plasma_frequency_eV": 3.97, "resistivity_times_mean_free_path_along_best_axis_1e-16_ohm_m2": 15.0, "resistivity_times_mean_free_path_along_worst_axis_1e-16_ohm_m2": 40.6, "spin_polarisation_of_current_percent": 51}, "ground_state": {"method": "r²SCAN", "program": "dft", "energy_above_hull_meV_per_atom": 40, "magnetic_order": "ferromagnetic"}, "notes_on_the_results": {"notes": ["The plasma frequency is 3.97 eV in the ab plane and 2.28 along c, with a root mean square of 3.49.", "The resistivity times λ is 15.0 × 10⁻¹⁶ Ω m² in the ab plane and 40.6 along c, with a harmonic mean of 19.0.", "The mean plasma frequency is 3.04 eV for the majority spin and 1.72 eV for the minority spin, which add in squares. In these sums the two spins have 0.27 and 0.08 states per eV and atom, with root-mean-square velocities of 4.47 and 4.58 × 10⁵ m/s. With one relaxation time, the current's spin polarisation is 51%, in favour of the majority spin."]}, "run_times": {"this_property": ["r²SCAN single point with band energies (6 atoms, 972 k-points, bands at 90 k-points, spin-polarised): 18 s on 4 vCPUs (AMD EPYC).", "r²SCAN single point with band energies, 4 runs (6 atoms, 972 k-points, spin-polarised): from 13 s (bands at 528 k-points) to 17 s (bands at 320 k-points) on 16 vCPUs (AMD EPYC), summing to 62 s.", "BoltzTraP2, band interpolation and Boltzmann transport, 3 runs (6 atoms, 10 bands): from 6 s (216 irreducible k-points) to 9 s (528 irreducible k-points) on 4 vCPUs (AMD EPYC), summing to 22 s.", "Together these used 19 vCPU-minutes."]}}